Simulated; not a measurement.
{"formula": "CsTlZnF6", "space_group": "Imma", "property": "spin–orbit splittings at the band edges", "method": {"name": "r²SCAN with spin–orbit coupling", "program": "dft", "known_error": "In our tests on 11 semiconductors with no atom heavier than tellurium, r²SCAN's split-off energies were typically 5% under the measured ones (in Carrier and Wei, arXiv:cond-mat/0403409), while its gaps are usually too narrow, and its spin splittings have had only one test against measurement (Sakano et al., arXiv:1205.3005)."}, "notes": ["The bands, and so the gap, were made self-consistent with spin–orbit coupling, with no atom moved.", "The crystal has an inversion, which with time reversal keeps every level twofold, so no band's spins are split.", "The remaining notes are on the crystal's structure and ground state.", "The gap of a halide in r²SCAN is typically 25 to 35% too narrow, by our tests."], "structure": {"cell": {"a": 7.533, "b": 7.953, "c": 10.785}, "sites": [["Cs", "4e", 0, 0.25, 0.5855], ["Tl", "4a", 0, 0, 0], ["Zn", "4c", 0.25, 0.25, 0.25], ["F", "4e", 0, 0.25, 0.2941], ["F", "4e", 0, 0.25, 0.9069], ["F", "16j", 0.2181, 0.0667, 0.1183]], "relaxed_in": "r²SCAN", "starting_structure": "a calculated one from the Alexandria database"}, "values": {"r²SCAN_gap_without_the_coupling_eV": 2.1, "r²SCAN_gap_with_the_coupling_eV": 2.11, "valence_top_at": "Γ", "conduction_bottom_at": "Γ", "valence_spin_splitting_meV": 0, "valence_spin_splitting_coefficient_α_eV_Å": 0, "conduction_spin_splitting_meV": 0, "conduction_spin_splitting_coefficient_α_eV_Å": 0}, "ground_state": {"method": "r²SCAN", "program": "dft", "energy_above_hull_meV_per_atom": 4, "magnetic_order": "none"}, "notes_on_the_results": {"notes": ["Without the coupling, neither edge is a threefold level that lies clear of the other bands, so no split-off energy is given."]}, "run_times": {"this_property": ["r²SCAN+SOC single point with band energies (18 atoms, 3×3×3 k-mesh, with a search for the band edges over many further k-points): 12 s on 16 vCPUs (Intel Xeon)."]}}